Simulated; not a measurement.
{"formula": "Ag5InGa2", "space_group": "Immm", "property": "Bader charges", "method": {"name": "r²SCAN, with Bader's analysis of the density", "program": "our DFT code", "known_error": "In our tests on over 100 crystals, our DFT code's and VASP's mean charges of an element differed by 0.01 e in the median, and by about 0.3 e at most, in perchlorates, where our DFT code's match a calculation with all the electrons."}, "notes": ["A Bader charge is not an oxidation state: in a salt it's usually smaller, and in an alloy it also counts how the atoms share the space.", "Our own script averages the atoms' charges, and gives any maximum of the density on a bond between two like atoms of a non-metal or metalloid to those atoms.", "Electrons between the atoms, as in an electride, count as an atom's unless the density has a maximum there."], "values": {"mean_charges_e": {"Ag": -0.12, "In": 0.28, "Ga": 0.16}, "mean_basin_volumes_Å3": {"Ag": 18.1, "In": 20.4, "Ga": 16.1}}, "structure": {"cell": {"a": 2.97, "b": 8.818, "c": 10.928}, "sites": [["Ag", "2a", 0, 0, 0], ["Ag", "8l", 0, 0.2629, 0.3675], ["In", "2d", 0.5, 0, 0.5], ["Ga", "4i", 0, 0, 0.2429]], "relaxed_in": "r²SCAN", "starting_structure": "a calculated one from the Alexandria database"}, "ground_state": {"method": "r²SCAN", "program": "our DFT code", "energy_above_hull_meV_per_atom": 56, "magnetic_order": "none"}, "run_times": {"this_property": ["Our DFT code, r²SCAN single point with Bader charges (8 atoms, 576 k-points): 37 s on 4 vCPUs (Intel Xeon)."]}}